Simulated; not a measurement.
{"formula": "NiInTe2", "space_group": "I-42d", "property": "magnetic ground state among collinear orders", "method": {"name": "r²SCAN+rVV10", "program": "dft", "known_error": "On metals of V to Ni other than oxides and halides in our tests, it told rightly whether a magnet has a net moment or is an antiferromagnet in 82 of 96, made strong magnets' net moments 14% too large on average, and gave moments to 13 of 22 that have no magnetic order. Its competing phases and elements may have used any of our builds. Put on one zero, their energies agreed within 0.13 meV per atom in nine of ten, but about one magnetic run in fifty ended in another state."}, "notes": ["The moments are spins alone, and a site's is that within a sphere whose radius is about 0.4 of its atom's shortest bond.", "The values with spin–orbit coupling rest on a further run, with no atom moved and the spins started along c. All the others leave it out.", "Moments that are too large can reverse the polarisation's sign, as they do in iron.", "In our tests, without rVV10, r²SCAN made most magnetic metals' net moments too large, a few by over half. A weak moment can be several times too large, and even a large one may not be real."], "caution": "Some of these results are doubtful; see the notes after them.", "values": {"magnetic_order": "ferromagnetic", "kind_of_order_is_decided_in_this_method": true, "net_moment_μB_per_formula_unit": 0.63, "magnetisation_T": 0.064, "site_moments_μB": {"Ni": 0.47}, "spin_polarisation_at_fermi_level_percent": -35, "with_spin_orbit": {"sizes_of_spin_moments_μB": {"Ni": 0.58}, "net_spin_moment_μB_per_formula_unit": 0.79}, "without_it_on_the_same_k_points": {"sizes_of_spin_moments_μB": {"Ni": 0.59}, "net_spin_moment_μB_per_formula_unit": 0.8}, "list_of_orders": [{"order": "parallel spins", "energy_meV_per_magnetic_atom": 0}, {"order": "spins opposed in 1/4 of the Ni–Ni pairs at 4.31 Å and half at 6.16 Å", "energy_meV_per_magnetic_atom": 7.2}, {"order": "spins opposed in none of the Ni–Ni pairs at 4.31 Å and half at 6.16 Å (0.5 μB on only half of the Ni)", "energy_meV_per_magnetic_atom": 8.2}, {"order": "spins opposed in half of the Ni–Ni pairs at 4.31 Å and all at 6.16 Å", "energy_meV_per_magnetic_atom": 10.3}]}, "structure": {"cell": {"a": 6.157, "c": 12.063}, "sites": [["Ni", "4a", 0, 0, 0], ["In", "4b", 0, 0, 0.5], ["Te", "8d", 0.1989, 0.25, 0.125]], "relaxed_in": "r²SCAN+rVV10", "starting_structure": "a calculated one from the Alexandria database"}, "ground_state": {"method": "r²SCAN+rVV10", "program": "dft", "energy_above_hull_meV_per_atom": 98}, "notes_on_the_results": {"notes": ["By their coarse meshes of k-points, the list's energies can be several meV off.", "The polarisation is averaged over about 0.1 eV, and is negative since it favours the minority spin.", "DFT often gives a metal weak moments that the real one lacks, so this one's may not be real.", "This is the lowest state found from eight collinear starts. The list's distances and energies, per Ni, are from rougher runs with fewer k-points, on the structure relaxed from parallel spins. With the two compared states relaxed and with the full k-points, the best other state lies 5.3 meV per Ni higher. The list leaves out further states, from +11.5 up."]}}